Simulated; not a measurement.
{"formula": "Hf2Co", "space_group": "C2/m", "property": "relaxed structure and formation energy", "method": {"name": "r²SCAN", "program": "dft", "known_error": "On alloys and other crystals with few anions or none in our tests, it missed measured formation enthalpies by 0.05 eV per atom and volumes by 1.5% on average. Its competing phases and elements may have used any of our builds. Put on one zero, their energies agreed within 0.13 meV per atom in nine of ten, but about one magnetic run in fifty ended in another state."}, "notes": ["A learned potential took the relaxation's first steps, and DFT finished it. No distortion of lower symmetry was looked for, except any that an order of spins or orbitals brings, so the crystal may be unstable against one.", "The values with spin–orbit coupling rest on a further run, with no atom moved. All the others leave it out.", "The hull is built from a list of measured and predicted phases of these elements, in the same method. Most of those were relaxed by a learned potential and then loosely by DFT, which in a few left the potential's cell as it was.", "In our tests the cohesive energies of 22 transition metals missed by 0.4 eV per atom on average, and a compound carries its elements' errors in proportion.", "The states at the Fermi level are averaged over about 0.1 eV.", "A label such as Hf1 counts that element's sites, in the structure's order.", "The formation energy is relative to hcp Hf and ferromagnetic fcc Co (lower in r²SCAN than its usual form).", "r²SCAN puts the magnetic metals Cr, Fe and Co too low in energy beside many of their compounds, so one that has been made can seem unstable, most of all where that element is among its competing phases. In our tests, the formation energies of CoSb, Co₂P, Zr₂Co, HfCo₂, FeGe, FeSi and Cr₃Si lay about 0.1 to 0.2 eV per atom above measured ones, but those of Pt's alloys with Cr or Fe (CrPt₃, FePt, FePt₃ and Fe₃Pt) lay about as far below."], "caution": "Some of these results are doubtful; see the notes after them.", "values": {"formation_energy_eV_per_atom": -0.189, "energy_above_hull_meV_per_atom": 86, "cohesive_energy_eV_per_atom": 6.01, "band_gap_eV": 0.0, "states_at_fermi_level_per_eV_per_atom": 0.72, "unenhanced_sommerfeld_coefficient_mJ_per_K2_per_mol_of_atoms": 1.71, "density_g_per_cm3": 12.78, "volume_Å3_per_atom": 18.01, "magnetic_order": "none", "formation_energy_with_spin_orbit_eV_per_atom": -0.197, "band_gap_with_spin_orbit_eV": 0.0, "states_at_fermi_level_with_spin_orbit_per_eV_per_atom": 0.74, "dimensions_of_bonding": 3, "is_polar": false, "nearest_neighbours_Å": {"Hf–Co": 2.51}, "neighbours": {"Hf1": "5 Co (2 at 2.56, 2 at 2.82 and 1 at 3.30 Å) and 10 Hf at 3.22 to 3.38 Å", "Hf2": "3 Co (2 at 2.51 and 1 at 2.67 Å) and 10 Hf at 3.11 to 3.29 Å", "Co": "8 Hf (7 at 2.51 to 2.82 and 1 at 3.30 Å) and 1 Co at 2.61 Å [2 more Co at 3.29 Å]"}, "lowest_mixture_of_other_formulas": [{"formula": "HfCo", "space_group": "Pm-3m", "share_of_atoms": 0.667, "formation_energy_eV_per_atom": -0.412, "structure_is_from": "the Materials Project"}, {"formula": "Hf", "share_of_atoms": 0.333}], "energy_above_that_mixture_meV_per_atom": 86}, "measured": ["Measured on CoHf2 (E9_3, Fd-3m): band gap 0 eV (a metal, no gap)."], "structure": {"cell": {"a": 11.076, "b": 3.29, "c": 7.285, "beta": 125.49}, "sites": [["Hf", "4i", 0.0934, 0, 0.3812], ["Hf", "4i", 0.3378, 0, 0.9284], ["Co", "4i", 0.365, 0, 0.3169]], "relaxed_in": "r²SCAN", "before_relaxation": {"source": "a calculated one from the Alexandria database", "space_group": "C2/m", "cell": {"a": 11.1, "b": 3.338, "c": 7.268, "beta": 125.68}, "sites": [["Hf", "4i", 0.0944, 0, 0.3799], ["Hf", "4i", 0.338, 0, 0.9294], ["Co", "4i", 0.3648, 0, 0.3187]]}}, "notes_on_the_results": {"notes": ["Another structure of this formula, one built by analogy in space group I4/mcm, lies 15 meV per atom below the crystal. That structure has a formation energy of −0.205 eV per atom and 17.8 Å³ per atom, and is listed with 6 atoms in its primitive cell. On its own mesh of k-points, that structure's gap is zero in r²SCAN.", "Another structure of this formula, one from the Materials Project in space group Fd-3m, lies 1 meV per atom below the crystal, which counts as a tie, and has nearly the same volume.", "No lower state came from starting with parallel or opposed spins."]}, "run_times": {"relaxation_and_ground_state": ["The learned potential PET-OMat, first guess at the structure, which DFT may not use (6 atoms): 7 s on 4 vCPUs (AMD EPYC).", "r²SCAN single point, 10 runs (6 atoms): from 21 s (450 k-points, light settings) to 70 s (450 k-points, spin-polarised, light settings) on 4 vCPUs (Intel Xeon), summing to 6.0 min.", "r²SCAN single point, 4 runs (12 atoms, spin-polarised, light settings): from 20 s (288 k-points) to 65 s (240 k-points) on 16 vCPUs, summing to 2.4 min.", "r²SCAN relaxation (6 atoms, 375 k-points, 8 steps): 13 s on 16 vCPUs (Intel Xeon).", "r²SCAN single point with band energies (6 atoms, 450 k-points, bands at 546 k-points): 10 s on 16 vCPUs (AMD EPYC).", "r²SCAN single point with density of states (6 atoms, 192 k-points, 1,536-point k-mesh for the density of states): 7 s on 16 vCPUs (Intel Xeon).", "r²SCAN+SOC single point with density of states (6 atoms, 192 k-points, 1,536-point k-mesh for the density of states): 23 s on 16 vCPUs (AMD EPYC).", "Together these used 76 vCPU-minutes."]}}